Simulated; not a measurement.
{"formula": "La3Au4In7", "space_group": "C2/m", "property": "relaxed structure and formation energy", "method": {"name": "r²SCAN", "program": "our DFT code", "known_error": "On alloys and other crystals with few anions or none in our tests, it missed measured formation enthalpies by 0.05 eV per atom and volumes by 1.5% on average. Its competing phases and elements may have used any of our builds. Put on one zero, their energies agreed within 0.13 meV per atom in nine of ten, but about one magnetic run in fifty ended in another state."}, "notes": ["A learned potential took the relaxation's first steps, and DFT finished it. No distortion of lower symmetry was looked for, except any that an order of spins or orbitals brings, so the crystal may be unstable against one.", "The values with spin–orbit coupling rest on a further run, with no atom moved. All the others leave it out. In our tests on six compounds, our DFT code and VASP differed by 0.01 eV per atom on average in the coupling's effect on the formation energy.", "The hull is built from a list of measured and predicted phases of these elements, in the same method. Most of those were relaxed by a learned potential and then loosely by DFT, which in a few left the potential's cell as it was.", "In our tests the cohesive energies of 22 transition metals missed by 0.4 eV per atom on average, and a compound carries its elements' errors in proportion.", "The states at the Fermi level are averaged over about 0.1 eV.", "A label such as La1 counts that element's sites, in the structure's order.", "The formation energy is relative to double hcp La, fcc Au and tetragonal In.", "Our list of phases has no other structure of this formula, so none was compared."], "values": {"formation_energy_eV_per_atom": -0.693, "energy_above_hull_meV_per_atom": 0, "cohesive_energy_eV_per_atom": 3.71, "band_gap_eV": 0.0, "states_at_fermi_level_per_eV_per_atom": 0.37, "unenhanced_sommerfeld_coefficient_mJ_per_K2_per_mol_of_atoms": 0.87, "density_g_per_cm3": 9.78, "volume_Å3_per_atom": 24.36, "magnetic_order": "none", "formation_energy_with_spin_orbit_eV_per_atom": -0.711, "band_gap_with_spin_orbit_eV": 0.0, "states_at_fermi_level_with_spin_orbit_per_eV_per_atom": 0.37, "dimensions_of_bonding": 3, "is_polar": false, "nearest_neighbours_Å": {"Au–In": 2.73, "La–Au": 3.35, "La–In": 3.35}, "neighbours": {"La1": "6 Au (4 at 3.39 and 2 at 3.41 Å) and 10 In (2 at 3.64, 4 at 3.68 and 4 at 3.81 Å)", "La2": "10 In at 3.35 to 3.70 Å and 5 Au (2 at 3.35, 2 at 3.45 and 1 at 3.87 Å)", "Au1": "6 In at 2.80 to 2.98 Å and 4 La (2 at 3.35, 1 at 3.41 and 1 at 3.87 Å)", "Au2": "5 In at 2.73 to 2.89 Å and 4 La (2 at 3.39 and 2 at 3.45 Å)", "In1": "2 Au at 2.98 Å, 6 In (4 at 3.21 and 2 at 3.30 Å) and 4 La at 3.51 Å [cuboctahedron]", "In2": "3 Au (2 at 2.82 and 1 at 2.89 Å), 5 In (2 at 3.22, 1 at 3.30 and 2 at 3.41 Å) and 4 La (2 at 3.42, 1 at 3.54 and 1 at 3.64 Å)", "In3": "4 Au (1 at 2.73, 2 at 2.80 and 1 at 2.85 Å), 1 In at 2.95 Å and 5 La (2 at 3.35, 2 at 3.68 and 1 at 3.70 Å)", "In4": "3 Au (1 at 2.75 and 2 at 2.97 Å), 5 In (1 at 2.95, 2 at 3.21 and 2 at 3.22 Å) and 4 La (1 at 3.42, 1 at 3.48 and 2 at 3.81 Å)"}, "lowest_mixture_of_other_formulas": [{"formula": "La2Au3In5", "space_group": "Cmc2_1", "share_of_atoms": 0.476, "formation_energy_eV_per_atom": -0.676, "structure_is_from": "Alexandria"}, {"formula": "La2Au3In4", "space_group": "P-62m", "share_of_atoms": 0.429, "formation_energy_eV_per_atom": -0.724, "structure_is_by_analogy": true}, {"formula": "LaIn3", "space_group": "P6_3/mmc", "share_of_atoms": 0.095, "formation_energy_eV_per_atom": -0.598, "structure_is_by_analogy": true}], "energy_above_that_mixture_meV_per_atom": -4}, "structure": {"cell": {"a": 17.389, "b": 4.635, "c": 10.503, "beta": 126.32}, "sites": [["La", "2a", 0, 0, 0], ["La", "4i", 0.3121, 0, 0.3071], ["Au", "4i", 0.1292, 0, 0.8518], ["Au", "4i", 0.3475, 0, 0.7319], ["In", "2c", 0, 0, 0.5], ["In", "4i", 0.1616, 0, 0.4303], ["In", "4i", 0.3246, 0, 0.9671], ["In", "4i", 0.4972, 0, 0.7094]], "relaxed_in": "r²SCAN", "before_relaxation": {"source": "a calculated one from the Alexandria database", "space_group": "C2/m", "cell": {"a": 17.449, "b": 4.705, "c": 10.503, "beta": 126.24}, "sites": [["La", "2a", 0, 0, 0], ["La", "4i", 0.3112, 0, 0.3057], ["Au", "4i", 0.1285, 0, 0.8519], ["Au", "4i", 0.3476, 0, 0.7326], ["In", "2c", 0, 0, 0.5], ["In", "4i", 0.1607, 0, 0.4299], ["In", "4i", 0.3245, 0, 0.968], ["In", "4i", 0.4967, 0, 0.7058]]}}, "notes_on_the_results": {"notes": ["The relaxed crystal is itself among the listed phases, one from Alexandria.", "No lower state came from starting with parallel or opposed spins."]}, "run_times": {"relaxation_and_ground_state": ["The learned potential PET-MAD, first guess at the structure, which DFT may not use (14 atoms): 15 s on 4 vCPUs (AMD EPYC).", "Our DFT code, r²SCAN single point, 2 runs (14 atoms): 20 s (96 k-points, light settings) and 29 s (36 k-points, spin-polarised) on 4 vCPUs (AMD EPYC).", "Our DFT code, r²SCAN single point, 10 runs: from 12 s (14 atoms, 96 k-points, spin-polarised, light settings) to 40 s (28 atoms, 48 k-points, spin-polarised, light settings) on 16 vCPUs (AMD EPYC), summing to 3.7 min.", "Our DFT code, r²SCAN relaxation (14 atoms, 135 k-points, 5 steps): 20 s on 16 vCPUs (AMD EPYC).", "Our DFT code, r²SCAN single point with band energies (14 atoms, 135 k-points, bands at 218 k-points): 40 s on 16 vCPUs (AMD EPYC).", "Our DFT code, r²SCAN single point with density of states (14 atoms, 81 k-points, 648-point k-mesh for the density of states): 25 s on 16 vCPUs (AMD EPYC).", "Our DFT code, r²SCAN+SOC single point with density of states (14 atoms, 81 k-points, 648-point k-mesh for the density of states): 66 s on 16 vCPUs (AMD EPYC).", "Together these used 1.7 vCPU-hours."]}}